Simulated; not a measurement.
{"formula": "MgRu2Ga2", "space_group": "P4/mbm", "property": "electron–phonon coupling and superconductivity", "method": {"name": "An attempt at harmonic phonons and their coupling to the electrons by linear response in r²SCAN, without spin–orbit coupling", "program": "dft", "known_error": "In our tests, several metals that have been made had an imaginary phonon in PBEsol, and of the 48 that didn't, three had one in r²SCAN."}, "values": {"electron_phonon_coupling_lambda": null, "superconducting_temperature_K": null}, "structure": {"cell": {"a": 6.911, "c": 3.076}, "sites": [["Mg", "2a", 0, 0, 0], ["Ru", "4h", 0.1606, 0.6606, 0.5], ["Ga", "4g", 0.3653, 0.8653, 0]], "relaxed_in": "r²SCAN", "starting_structure": "a calculated one from the Open Quantum Materials Database"}, "ground_state": {"method": "r²SCAN", "program": "dft", "energy_above_hull_meV_per_atom": 0, "magnetic_order": "none"}, "notes_on_the_results": {"notes": ["No value is given. In r²SCAN it has an imaginary harmonic phonon, of 5.3i meV at Γ. The crystal may distort, or be held by its atoms' own motion, or the functional may be wrong. In that phonon, Ru has 77% of the atoms' mean square displacement and Ga 23%. That displacement is 100% in the plane of a and b. Of the mean square motion between Ru and its nearest neighbours (Ga), 1% is along the bonds and the rest across them."]}, "run_times": {"this_property": ["r²SCAN single point, 2 runs (10 atoms): 11 s (72 k-points) and 15 s (550 k-points) on 4 vCPUs (Intel Xeon).", "r²SCAN relaxation (10 atoms, 252 k-points, 2 steps): 13 s on 4 vCPUs (Intel Xeon).", "r²SCAN DFPT electron–phonon coupling with its ground state, Boltzmann resistivity and Eliashberg equations, stopped early after an imaginary phonon (10 atoms, 216 k-points, 8-point q-mesh): 3.2 min on 60 vCPUs (Intel Xeon).", "Together these used 3.2 vCPU-hours."]}}